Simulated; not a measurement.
{"formula": "Hg(SeH)I", "space_group": "R3m", "property": "band gap", "method": {"name": "HSE06, without phonons or spin–orbit coupling, but for the values that name the coupling", "program": "dft", "known_error": "In our tests on 27 semiconductors to which it gave under 1 eV, HSE06 missed the measured gap by 0.2 eV on average."}, "notes": ["The change that spin–orbit coupling makes to the gap is from HSE06 made self-consistent with it.", "The gap with the coupling is the one to compare with measurement.", "In our tests on 16 gaps under 4 eV, HSE06 with the coupling was 0.2 eV narrower than measured on average, and it can be 1 eV narrower in an ionic crystal."], "caution": "Some of these results are doubtful; see the notes after them.", "structure": {"cell": {"a": 4.477, "c": 19.512}, "sites": [["Hg", "3a", 0, 0, 0], ["H", "3a", 0, 0, 0.4501], ["Se", "3a", 0, 0, 0.3742], ["I", "3a", 0, 0, 0.8606]], "relaxed_in": "r²SCAN+rVV10", "starting_structure": "a calculated one from the Alexandria database"}, "values": {"band_gap_eV": 0.58, "gap_type": "direct", "valence_top_at": "Γ", "conduction_bottom_at": "Γ", "least_direct_gap_eV": 0.58, "band_gap_with_spin_orbit_eV": 0.28, "least_direct_gap_with_spin_orbit_eV": 0.28}, "ground_state": {"method": "r²SCAN+rVV10", "program": "dft", "energy_above_hull_meV_per_atom": 79, "band_gap_eV": 0.0, "band_gap_with_spin_orbit_eV": 0.0, "magnetic_order": "none"}, "notes_on_the_results": {"notes": ["The structure was relaxed as a metal's, since r²SCAN+rVV10 leaves it no gap.", "In so narrow a gap the coupling may have inverted the bands, which this calculation doesn't check.", "The remaining notes are on the crystal's structure and ground state.", "The ground state's bands, in r²SCAN+rVV10, touch or overlap only slightly, and that functional can close a real gap."]}, "run_times": {"this_property": ["HSE06 single point with band energies, 2 runs (4 atoms, 196 k-points): 35 s (bands at 3 k-points) and 36 s (bands at 1 k-point) on 16 vCPUs (Intel Xeon).", "HSE06+SOC single point with band energies, 3 runs (4 atoms, 196 k-points): from 2.1 min (bands at 1 k-point) to 4.4 min (bands at 3 k-points) on 16 vCPUs (Intel Xeon), summing to 11 min.", "Together these used 3.2 vCPU-hours."]}}